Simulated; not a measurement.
{"formula": "Ca2Ni4InSi3", "space_group": "P-4m2", "property": "electric field gradients and quadrupole couplings", "method": {"name": "r²SCAN", "program": "our DFT code", "known_error": "In our tests on 74 crystals, 83 quadrupole couplings of various elements lay typically 10% from the measured ones, and within 25% four times in five, though small ones can be far off."}, "notes": ["The gradients are for atoms at rest. Vzz is the tensor's principal value of largest size. A coupling is the size of eQVzz/h, for the isotope's tabulated quadrupole moment Q (Stone, IAEA, INDC(NDS)-0833, 2021). A site's number counts its element's sites in the structure's order.", "Spin–orbit coupling is left out, which can move the gradients at and beside In. In our tests it moved some heavy elements' by next to nothing, and Bi's in Bi₂Se₃ by over half."], "caution": "Some of these results are doubtful; see the notes after them.", "values": {"sites": {"Ca": {"Vzz_1e21_V_per_m2": 1.2, "asymmetry": 0.28, "isotope": "43Ca", "quadrupole_coupling_size_MHz": 1.18, "highest_NQR_line_MHz": 0.252}, "Ni1": {"Vzz_1e21_V_per_m2": 0.8, "asymmetry": 0.0, "isotope": "61Ni", "quadrupole_coupling_size_MHz": 3.14, "highest_NQR_line_MHz": 1.57}, "Ni2": {"Vzz_1e21_V_per_m2": 1.34, "asymmetry": 0.0, "isotope": "61Ni", "quadrupole_coupling_size_MHz": 5.24, "highest_NQR_line_MHz": 2.62}, "Ni3": {"Vzz_1e21_V_per_m2": 1.46, "asymmetry": 0.41, "isotope": "61Ni", "quadrupole_coupling_size_MHz": 5.73, "highest_NQR_line_MHz": 2.94}, "In": {"Vzz_1e21_V_per_m2": -6.46, "asymmetry": 0.0, "Vzz_axis": "along c", "isotope": "115In", "quadrupole_coupling_size_MHz": 121, "highest_NQR_line_MHz": 20.1}, "Si1": {"Vzz_1e21_V_per_m2": -2.25, "asymmetry": 0.0}, "Si2": {"Vzz_1e21_V_per_m2": -0.81, "asymmetry": 0.35}}}, "structure": {"cell": {"a": 4.077, "c": 9.671}, "sites": [["Ca", "2g", 0, 0.5, 0.2386], ["Ni", "1a", 0, 0, 0], ["Ni", "1b", 0.5, 0.5, 0], ["Ni", "2g", 0, 0.5, 0.6499], ["In", "1c", 0.5, 0.5, 0.5], ["Si", "1d", 0, 0, 0.5], ["Si", "2g", 0, 0.5, 0.8855]], "relaxed_in": "r²SCAN", "starting_structure": "a guess, made by putting other elements into a known structure and scaling its cell"}, "ground_state": {"method": "r²SCAN", "program": "our DFT code", "energy_above_hull_meV_per_atom": 108, "magnetic_order": "none"}, "notes_on_the_results": {"notes": ["By Löwdin's projections, In's p orbital along the axis of Vzz holds 0.92 electrons, and the two across it 0.72 each on average. These counts move charge from anions to cations, so they compare only between sites with like neighbours, and to about 0.03 electron. In our tests an imbalance of under 0.2 electron followed the gradient poorly.", "The gradient at Ni1, Ni2 and Ni3 is less sure than the known error says. In our repeats of gradients over 0.3 × 10²¹ V/m² that passed our other checks, our DFT code's and VASP's sizes differed by over a quarter at 17 of 48 sites of Ni and 12 of 44 of Ir, against 4% of all others.", "At Ca, Ni1, Ni2, Ni3, Si1 and Si2, a coarser mesh of k-points may change the gradient by up to a quarter, or by 0.04 × 10²¹ V/m² where it is small."]}, "run_times": {"this_property": ["Our DFT code, r²SCAN single point with electric field gradients (10 atoms, 2,352 k-points): 42 s on 16 vCPUs (Intel Xeon).", "Our DFT code, r²SCAN single point with electric field gradients (10 atoms, 1,152 k-points): 75 s on 4 vCPUs (AMD EPYC).", "Our DFT code, r²SCAN single point (10 atoms, 576 k-points): 48 s on 4 vCPUs (AMD EPYC).", "Together these used 19 vCPU-minutes."]}}